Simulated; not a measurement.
{"formula": "Pb2GeS4", "space_group": "P2_1/c", "property": "refractive index and optical absorption", "method": {"name": "r²SCAN+rVV10 by independent particles, moved to HSE06's gap, without excitons, local fields, phonons or spin–orbit coupling", "program": "dft", "known_error": "In our tests on 54 crystals with direct gaps over 1.2 eV, it missed the refractive index measured below the gap by 3% on average, while Abbe numbers were about a quarter too high, and absorption near the edge was often only half the measured."}, "notes": ["If p, d or f levels of Pb form a band edge, spin–orbit coupling mixes them, which can brighten a weak or forbidden transition, though not one that parity forbids, and can shrink the spread between polarisations.", "The onsets share the error of HSE06's gap. In our tests on 56 compounds of Tl, Pb or Bi, HSE06 without spin–orbit coupling missed the measured gap by 0.5 eV on average, and was usually too wide.", "Coordinates of k are in the reciprocal axes of the conventional cell.", "The remaining notes are on the crystal's structure and ground state.", "The gap in r²SCAN+rVV10 is typically 20 to 30% too narrow, by our tests.", "With spin–orbit coupling a gap in r²SCAN+rVV10 is usually too narrow, so it needn't be nearer the real one than the gap without."], "caution": "Some of these results are doubtful; see the notes after them.", "values": {"refractive_index_at_long_wavelengths": 2.73, "electronic_permittivity": 7.45, "refractive_index_at_589_nm": 2.97, "refractive_index_at_589_nm_by_polarisation": {"along b": 2.88, "at 6° from a": 2.93, "nearly perpendicular to the ab plane": 3.08}, "birefringence_at_long_wavelengths": 0.14, "birefringence_at_589_nm": 0.194, "abbe_number": 8.9, "onset_of_direct_absorption_at_1_per_μm_eV": 2.92, "onset_above_band_gap_eV": 0.25, "onset_of_direct_absorption_at_10_per_μm_eV": 3.22, "direct_absorption_at_589_nm_per_μm": 0, "efficiency_of_an_ideal_solar_cell_0.5_μm_thick_by_direct_absorption_percent": 5.2}, "structure": {"cell": {"a": 7.966, "b": 9.04, "c": 10.878, "beta": 114.25}, "sites": [["Pb", "4e", 0.0387, 0.1768, 0.3406], ["Pb", "4e", 0.407, 0.0611, 0.1523], ["Ge", "4e", 0.286, 0.6892, 0.9941], ["S", "4e", 0.0811, 0.632, 0.4422], ["S", "4e", 0.2301, 0.5891, 0.7961], ["S", "4e", 0.2481, 0.5157, 0.1258], ["S", "4e", 0.4433, 0.2022, 0.8993]], "relaxed_in": "r²SCAN+rVV10", "starting_structure": "a measured one from the Crystallography Open Database"}, "ground_state": {"method": "r²SCAN+rVV10", "program": "dft", "energy_above_hull_meV_per_atom": 0, "magnetic_order": "none"}, "notes_on_the_results": {"notes": ["Every transition is moved up by 0.49 eV, which makes the least direct gap 2.81 eV, as in HSE06. The band gap in HSE06 is 2.66 eV, and without phonons nothing is absorbed between the two.", "The transition across r²SCAN+rVV10's least direct gap, at a point near k = (0.14, 0.02, −0.13), is weak: its Kane energy 2|p|²/m is 0.30 eV, as a mean over polarisations. The first transition at that point whose mean Kane energy is 1 eV or more lies 0.44 eV higher.", "Some polarisation reaches 1 per μm at 2.83 eV, and at 3.08 eV all of them do, a spread of 0.25 eV. The first polarisation lies along b and the last at 21° from a, 90° apart. In between, the strongest absorption falls back to 1.1 per μm, at 2.90 eV.", "Up to 10 eV, the mean ε₂, smoothed by 0.1 eV, has a peak of 13 at 4.6 eV.", "Sunlight (AM1.5G) offers 4.4 mA/cm² above the band gap of 2.66 eV, of which a film 500 nm thick on a mirror, with no reflection at its front, absorbs 2.4 by direct transitions. With only the radiative loss of a perfect absorber with that gap, a film's efficiency would be 5.2%.", "Spin–orbit coupling, which is left out, narrows the least direct gap by 0.31 eV, and may move the onsets by as much. The Abbe number would be lower, with the edge so near to blue light. A solar cell's efficiency could be far from this one.", "The remaining notes are on the crystal's structure and ground state.", "The ground state's band edges weren't searched for again with spin–orbit coupling, so its gap with that may be too wide."]}, "run_times": {"this_property": ["HSE06 single point with band energies (28 atoms, 20 k-points, bands at 7 k-points): 43 s on 32 vCPUs (AMD EPYC).", "r²SCAN+rVV10 single point with independent-particle optics (28 atoms, 24 k-points, 261 bands, k·p interpolation between the k-points): 64 s on 16 vCPUs (AMD EPYC).", "r²SCAN+rVV10 single point with independent-particle optics (28 atoms, 24 k-points, 1 k-point for the optics, 49 empty bands): 31 s on 16 vCPUs (AMD EPYC).", "Together these used 48 vCPU-minutes."]}}